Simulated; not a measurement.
{"formula": "Ba2ScPaO6", "space_group": "Fm-3m", "property": "refractive index and optical absorption", "method": {"name": "r²SCAN with spin–orbit coupling, by independent particles, with the shift that would give HSE06's gap without the coupling, and without excitons, local fields or phonons", "program": "dft", "known_error": "In our tests it missed 15 measured gaps of compounds of Tl, Pb or Bi by 0.4 eV on average, mostly too low, and eight refractive indices were 4% too high."}, "notes": ["Each transition is smeared by 0.1 eV, which limits how well an onset is placed.", "r²SCAN misplaces the f levels of Pa, so the transitions from or to them are unreliable.", "The remaining notes are on the crystal's structure and ground state.", "Few compounds of Pa have been made, so a missing competing phase is likelier than usual.", "Where empty 5f levels set the gap, that in r²SCAN can be far narrower than a hybrid functional's, and we haven't tested it against measurement.", "With spin–orbit coupling a gap in r²SCAN is usually too narrow, so it needn't be nearer the real one than the gap without."], "values": {"refractive_index_at_long_wavelengths": 1.97, "electronic_permittivity": 3.87, "refractive_index_at_589_nm": 2.0, "abbe_number": 44, "onset_of_direct_absorption_at_1_per_μm_eV": 5.52, "onset_above_band_gap_eV": 0.41, "onset_of_direct_absorption_at_10_per_μm_eV": 6.24, "direct_absorption_at_589_nm_per_μm": 0, "efficiency_of_an_ideal_solar_cell_0.5_μm_thick_by_direct_absorption_percent": 0.0}, "structure": {"cell": {"a": 8.56}, "sites": [["Ba", "8c", 0.25, 0.25, 0.25], ["Sc", "4a", 0, 0, 0], ["Pa", "4b", 0.5, 0.5, 0.5], ["O", "24e", 0.2466, 0, 0]], "relaxed_in": "r²SCAN", "starting_structure": "a calculated one from the Materials Project"}, "ground_state": {"method": "r²SCAN", "program": "dft", "energy_above_hull_meV_per_atom": 5, "magnetic_order": "none"}, "notes_on_the_results": {"notes": ["Every transition is moved up by 1.62 eV, which without the coupling would make the least direct gap 5.46 eV, as in HSE06. The coupling narrows r²SCAN's least direct gap by 0.29 eV, to 3.55 eV, which the shift makes 5.17 eV. It narrows r²SCAN's band gap by 0.31 eV, and the same change turns the 5.41 eV in HSE06 into 5.11 eV.", "Direct absorption that is under 1 per μm, but can still matter in a thick piece, begins at the least direct gap of 5.17 eV.", "Up to 12 eV, the mean ε₂, smoothed by 0.1 eV, has a peak of 6.7 at 10.0 eV.", "Without the coupling, by the same functional and shift, absorption would reach 1 per μm at 5.99 eV, which is 0.58 eV above its band gap of 5.41 eV; the index at 589 nm would be 2.00; the Abbe number would be 43.7; a film's efficiency would be 0.0%.", "The remaining notes are on the crystal's structure and ground state.", "The crystal lies 5 meV per atom above another structure of this formula, one from our own calculations in space group I4/m."]}, "run_times": {"this_property": ["HSE06 single point with band energies (10 atoms, 3×3×3 k-mesh, bands at 5 k-points): 28 s on 16 vCPUs (AMD EPYC).", "r²SCAN+SOC single point with band energies (10 atoms, 4×4×4 k-mesh, with a search for the band edges over many further k-points): 6 s on 16 vCPUs (AMD EPYC).", "r²SCAN+SOC single point with independent-particle optics (10 atoms, 5×5×5 k-mesh, 30×30×30 k-mesh for the optics, 120 empty bands): 61 min on 16 vCPUs (AMD EPYC).", "r²SCAN single point with independent-particle optics (10 atoms, 5×5×5 k-mesh, 30×30×30 k-mesh for the optics, 100 bands): 41 s on 16 vCPUs (AMD EPYC).", "r²SCAN single point with independent-particle optics (10 atoms, 5×5×5 k-mesh, 100 bands, k·p interpolation between the k-points): 16 s on 4 vCPUs (AMD EPYC).", "Together these used 17 vCPU-hours."]}}